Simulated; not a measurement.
{"formula": "Tl2(SeO3)3", "space_group": "P2_1/c", "property": "one free layer's structure and bands, and the energy to peel it off the crystal", "method": {"name": "r²SCAN+rVV10, with HSE06 for the gap that is marked so", "program": "dft", "known_error": "In our tests its exfoliation energies lay within the wide scatter of measurements for three crystals and 35% under the one measurement for a fourth, the gaps of 11 monolayers were on average a fifth narrower than tunnelling spectra give on a substrate (which itself narrows them), and the ionisation energies of three dichalcogenides were within 0.15 eV of the usual values on a substrate, so that with the narrow gaps their affinities came out 0.4 to 0.6 eV too large, while wide-gap BN's ionisation energy was 1.5 eV too small. Those tests were all without HSE06."}, "notes": ["X lies along the layer's a, and Y along its b.", "The layer's other figures leave out spin–orbit coupling.", "The shortest contact between the crystal's layers is Se–O.", "The layer was relaxed with about 14 Å of vacuum between its images, keeping its symmetry, and wasn't tested for distortions or unstable vibrations. Its cell is converged to about 0.3% by its stress, with any steps made between relaxations in fixed cells.", "The space group and the ground state are the bulk crystal's, as are the sizes of the errors in the later notes, though their warnings about the method hold for the layer too.", "The remaining notes are on the crystal's structure and ground state.", "The gap in r²SCAN+rVV10 is typically 20 to 30% too narrow, by our tests."], "caution": "Some of these results are doubtful; see the notes after them.", "structure": {"free_layer": {"layer_group_in_its_standard_setting": "p2_111", "cell": {"a": 4.58, "b": 11.179, "gamma": 90.0}, "columns": ["element", "x", "y", "height_Å"], "atoms": [["Tl", 0.4847, 0.5152, -2.263], ["Tl", 0.9057, 0.8075, -0.7], ["Tl", 0.0943, 0.3075, 0.7], ["Tl", 0.5153, 0.0152, 2.263], ["Se", 0.3813, 0.7728, -3.366], ["Se", 0.9283, 0.3053, -2.82], ["Se", 0.4102, 0.0438, -0.887], ["Se", 0.5898, 0.5438, 0.887], ["Se", 0.0717, 0.8053, 2.82], ["Se", 0.6187, 0.2728, 3.366], ["O", 0.5503, 0.6445, -3.872], ["O", 0.5617, 0.3285, -2.963], ["O", 0.6425, 0.8515, -2.576], ["O", 0.0098, 0.4535, -2.537], ["O", 0.1952, 0.7032, -2.076], ["O", 0.1001, 0.9795, -1.398], ["O", 0.9661, 0.2414, -1.288], ["O", 0.6835, 0.6252, -0.531], ["O", 0.4433, 0.4322, -0.138], ["O", 0.5567, 0.9322, 0.138], ["O", 0.3165, 0.1252, 0.531], ["O", 0.0339, 0.7414, 1.288], ["O", 0.8999, 0.4795, 1.398], ["O", 0.8048, 0.2032, 2.076], ["O", 0.9902, 0.9535, 2.537], ["O", 0.3575, 0.3515, 2.576], ["O", 0.4383, 0.8285, 2.963], ["O", 0.4497, 0.1445, 3.872]], "relaxed_in": "r²SCAN+rVV10"}, "bulk_crystal": {"cell": {"a": 4.535, "b": 11.294, "c": 16.783, "beta": 98.77}, "sites": [["Tl", "4e", 0.1042, 0.1492, 0.376], ["Tl", "4e", 0.3847, 0.5617, 0.706], ["Se", "4e", 0.1255, 0.6762, 0.3122], ["Se", "4e", 0.2352, 0.1062, 0.9573], ["Se", "4e", 0.3098, 0.0588, 0.5871], ["O", "4e", 0.0658, 0.536, 0.9185], ["O", "4e", 0.0564, 0.5264, 0.5892], ["O", "4e", 0.0564, 0.0646, 0.2493], ["O", "4e", 0.0795, 0.2354, 0.9826], ["O", "4e", 0.1586, 0.7416, 0.7261], ["O", "4e", 0.3728, 0.1696, 0.8754], ["O", "4e", 0.3972, 0.1293, 0.6773], ["O", "4e", 0.4059, 0.5861, 0.1114], ["O", "4e", 0.4556, 0.6105, 0.3412]], "relaxed_in": "r²SCAN+rVV10", "starting_structure": "a measured one from the Crystallography Open Database"}}, "values": {"exfoliation_energy_meV_per_Å2": 20.7, "exfoliation_energy_meV_per_atom": 38, "layer_band_gap_eV": 3.06, "layer_gap_is_direct": true, "layer_valence_top_at": "a point 0.6 of the way from Γ to X", "layer_conduction_bottom_at": "a point 0.6 of the way from Γ to X", "layer_band_gap_hse06_eV": 3.99, "layer_band_gap_with_spin_orbit_eV": 3.05, "layer_ionisation_energy_eV": 7.12, "layer_electron_affinity_eV": 4.07, "layer_magnetic_order": "none", "layer_thickness_between_outermost_nuclei_Å": 7.74, "layer_strain_when_freed_percent": {"least": -1.0, "greatest": 1.0}, "layer_spacing_in_the_crystal_Å": 8.29, "shortest_contact_between_layers_Å": 2.89}, "ground_state": {"method": "r²SCAN+rVV10", "program": "dft", "energy_above_hull_meV_per_atom": 0, "magnetic_order": "none"}, "notes_on_the_results": {"notes": ["Where the edges lie is less sure than the gap, since other valleys may come close.", "In HSE06, by the DFT code, at the same positions and without spin–orbit coupling, the layer's gap is 3.99 eV, direct or nearly so. The crystal's gap in HSE06 is 3.72 eV.", "In the DFT code's r²SCAN+rVV10, the layer's gap is 3.05 eV with spin–orbit coupling and 3.06 eV without."]}, "run_times": {"this_property": ["r²SCAN+rVV10 single point, 12 runs: from 9 s (28 atoms, 10 k-points, cell with vacuum) to 21 s (56 atoms, 20 k-points) on 16 vCPUs (AMD EPYC), summing to 3.0 min.", "r²SCAN+rVV10 single point (28 atoms, 8 k-points, cell with vacuum): 39 s on 4 vCPUs (Intel Xeon).", "r²SCAN+rVV10 relaxation in a fixed cell, 4 runs (28 atoms, 10 k-points, cell with vacuum): from 18 s (6 steps) to 22 s (8 steps) on 16 vCPUs (AMD EPYC), summing to 79 s.", "r²SCAN+rVV10 single point with band energies, 4 runs (28 atoms, 10 k-points, cell with vacuum): from 17 s to 42 s (both of those: bands at 12 k-points) on 16 vCPUs, summing to 2.1 min.", "HSE06 single point with band energies, 2 runs: 51 s (56 atoms, 10 k-points, bands at 4 k-points) and 65 s (28 atoms, 6 k-points, bands at 3 k-points, cell with vacuum) on 32 vCPUs (Intel Xeon).", "r²SCAN+rVV10+SOC single point with band energies (28 atoms, 8 k-points, bands at 15 k-points, cell with vacuum): 54 s on 16 vCPUs (AMD EPYC).", "Together these used 3.0 vCPU-hours."]}}